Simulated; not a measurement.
{"title": "On CoCl₂(10-14), one Co atom takes 1 THF", "sort": "ligand addition", "process": "A model of a step in thermal atomic layer etching. Materials and reagents are varied systematically, so this pair needn't be a known or workable etch.", "surface": "CoCl₂(10-14). The reacting atom is one of the top Co atoms, chosen for its low coordination. It starts with 5 Cl as neighbours, of which no Cl is terminal.", "notation": "Each energy is that of its equation's right side less the left, so it's negative where energy is released. What isn't in square brackets is a gas. THF is tetrahydrofuran.", "series": [{"series": "On chlorides, heavier halides and chlorinated surfaces, a metal atom takes 1 THF", "what_changes": "the surface", "here": "CoCl₂(10-14)"}, {"series": "On the (10-14) face of a dichloride of the CdCl₂ type, a metal atom takes 1 THF", "what_changes": "the compound", "here": "CoCl₂"}, {"series": "On CoCl₂(10-14), one Co atom takes 1 of a neutral base", "what_changes": "the ligand", "here": "THF"}, {"series": "On CoCl₂(10-14), one Co atom takes one THF after another", "what_changes": "their number", "here": 1}], "method": {"slab": "The slab was cut from the crystal, at r²SCAN+rVV10's lattice, as a stoichiometric and nonpolar one whose ending the learned potential PET-MAD chose. Both its sides were relaxed in r²SCAN+rVV10 before its lowest atoms were held. Its ions start in high spin, all parallel. The searches for lower electronic states keep that order, and no Hubbard U is used. For this record DFT relaxed all but the 18 held atoms of the slab's 72 (Co₂₄Cl₄₈), in a periodic cell of 12.70 by 12.70 Å at 67° (1.49 nm²) that is 27.5 Å high.", "dft": "Plane-wave PAW DFT in our DFT code, with a cutoff of 570 eV (around which the plane waves fade out), the Γ point alone, Gaussian smearing of 0.02 eV and a dipole correction. Each gas is one molecule in a box, at the same cutoff. Structures were converged on r²SCAN+rVV10's own forces, to 0.03 eV/Å unless a doubt says otherwise, by our optimiser, in which a learned potential only chooses the next point. Each energy is then a single point with a search for lower electronic states, magnetic ones included. The values in HSE06-D3(BJ), rev-vdW-DF2, RPBE and ωB97M-V are such single points on r²SCAN+rVV10's structures, and not those methods' own minima or saddles. RPBE has no dispersion term, so can put a state that dispersion binds, as it does a large adsorbed molecule, far too high.", "search": "Each changed surface was searched with the potential PET-MAD-S 1.6, learned from r²SCAN without spin, with D3(BJ) added, in 144 to 480 relaxations from random starts, short hot dynamics, ligands placed anew and hops of anions. That potential was shown Mg in place of Co, and Zn for the reacting atom. The lowest forms were then annealed and ranked again by a second learned potential, for further starts. Only forms in which every ligand is whole and bonded to the reacting atom, and no other metal atom has moved by over 1.6 Å, were counted. Those counts include a deeper search, from new starts and with more moves of anions, for the surface without its Co atom and 2 Cl. The vacancy was also searched without the limit on moves, which gained 0.1 eV at most. Molecules' shapes and spins were searched with the learned potential OrbMol-v2. DFT relaxed the lowest one or few of each, and its own lowest is given. A lower form may exist.", "crystal": "The bulk crystal is CoCl₂ in the space group R-3m, relaxed in r²SCAN+rVV10, with a 7×7×7 mesh of k-points. It starts as a ferromagnet, and its largest moment in μB ends at 2.7 in HSE06-D3(BJ), 2.5 in RPBE, 2.5 in rev-vdW-DF2, 2.6 in r²SCAN+rVV10 and 2.7 in ωB97M-V."}, "known_errors": ["This sort of step hasn't been checked against measurements on surfaces.", "A search with twice the effort and another seed led DFT to a form of one of the changed surfaces over 0.1 eV lower in 11 of 46 repeated cases (by up to 1.33 eV). Those repeats were made without any deeper search. On halides, slabs with 1.5 to 2.1 times the atoms changed 12 cases' energies by 0.076 eV on average (2.1% of their mean size), and by at most 0.22. VASP, on the same structures and where it found the same total moments, changed 26 cases' energies by 0.035 eV on average (1.3% of their mean size), and by at most 0.18. A finer k-mesh changed 24 cases' energies by 0.007 eV on average (0.2% of their mean size), and by at most 0.08.", "With two or more ligands on the atom, one search alone can miss a far lower form. ", "Molecules and crystals passed our check of the changes between like cases, against measured or tabulated enthalpies, which include the vibrations that these energies lack. r²SCAN+rVV10's mean errors, with their shares of the enthalpies' mean size, were 0.17 eV (5%) for 19 sublimations of halides, 0.10 eV (9%) for 13 gaseous dimers and adducts, 0.31 eV (33%) for 9 gas reactions that each exchange two to four F for Cl (half of it from InF₃ alone) and 0.33 eV (35%) for 4 reactions that form gaseous acetylacetonates. In the first two groups its values mostly lie above the enthalpies. On r²SCAN+rVV10's structures the four shares were 4, 8, 50 and 52% in HSE06-D3(BJ); 11, 10, 39 and 46% in rev-vdW-DF2; 43, 42, 41 and 53% in RPBE; 4, 5, 35 and 24% in ωB97M-V.", "Energies are electronic ones, extrapolated to no smearing, with no zero-point, thermal or entropy terms and no spin–orbit coupling. They hold for this slab and coverage, and the slab's size wasn't varied for this case.", "These are differences between minima. No barrier was calculated, nor any decomposition of the ligands, and each gas is the one written molecule, though some would condense or form larger ones."], "values": [{"quantity": "energy to take up the last ligand", "definition": "[the starting surface] + THF → [the surface with 1 THF on its Co atom]", "eV": {"r²SCAN+rVV10": -1.02, "HSE06-D3(BJ)": -0.93, "rev-vdW-DF2": -0.88, "RPBE": -0.17, "ωB97M-V": -1.07}, "agreement": "The 4 methods with dispersion agree on the sign, and span 0.19 eV, or 19% of r²SCAN+rVV10's value. RPBE, without dispersion, has the same sign as r²SCAN+rVV10."}, {"quantity": "energy for the atom to leave with its ligands", "definition": "[the surface with 1 THF on its Co atom] → [the surface without its Co atom and 2 Cl] + CoCl₂(THF)", "eV": {"r²SCAN+rVV10": 2.81, "HSE06-D3(BJ)": 2.96, "rev-vdW-DF2": 2.11, "RPBE": 0.51, "ωB97M-V": 3.15}, "agreement": "The 4 methods with dispersion agree on the sign, and span 1.04 eV, or 37% of r²SCAN+rVV10's value. RPBE, without dispersion, has the same sign as r²SCAN+rVV10."}, {"quantity": "energy for the atom to leave as its plain halide", "definition": "[the starting surface] → [the surface without its Co atom and 2 Cl] + CoCl₂", "eV": {"r²SCAN+rVV10": 2.85, "HSE06-D3(BJ)": 3.03, "rev-vdW-DF2": 2.12, "RPBE": 0.88, "ωB97M-V": 3.11}, "agreement": "The 4 methods with dispersion agree on the sign, and span 0.99 eV, or 35% of r²SCAN+rVV10's value. RPBE, without dispersion, has the same sign as r²SCAN+rVV10."}, {"quantity": "energy of the whole removal from this site", "definition": "[the starting surface] + THF → [the surface without its Co atom and 2 Cl] + CoCl₂(THF)", "eV": {"r²SCAN+rVV10": 1.8, "HSE06-D3(BJ)": 2.03, "rev-vdW-DF2": 1.23, "RPBE": 0.34, "ωB97M-V": 2.08}, "agreement": "The 4 methods with dispersion agree on the sign, and span 0.85 eV, or 47% of r²SCAN+rVV10's value. RPBE, without dispersion, has the same sign as r²SCAN+rVV10."}, {"quantity": "energy of the whole removal from the bulk crystal", "definition": "[one Co atom's share of the bulk crystal] + THF → CoCl₂(THF)", "eV": {"r²SCAN+rVV10": 1.25, "HSE06-D3(BJ)": 1.36, "rev-vdW-DF2": 1.0, "RPBE": 0.23, "ωB97M-V": 1.35}, "agreement": "The 4 methods with dispersion agree on the sign, and span 0.36 eV, or 29% of r²SCAN+rVV10's value. RPBE, without dispersion, has the same sign as r²SCAN+rVV10."}], "notes": ["HSE06-D3(BJ)'s values are less sure, since the program warned of the starting surface, the surface with 1 THF on its Co atom and the surface without its Co atom and 2 Cl (dispersion reference change).", "D3's coefficients for Co switch near these structures, by a step of about 0.05 eV for each such atom, so HSE06-D3(BJ)'s values, and any that build on them, are less sure."], "states": {"about": "All of these are r²SCAN+rVV10's, unless a key names another method. An atom's number is its place in the cell, and a bonded neighbour is any atom within about 1.3 times the sum of the covalent radii. Atoms' moments are Hirshfeld's. A slab's gap and edges are those of the whole thin slab at its k-points, surface states and underside included, so they aren't the material's own. Where a molecule has no bound empty level, its LUMO is a state of its box. The dipole is the whole cell's, and is positive where its positive end is on top. Numbers differ from state to state. Positions are those of the reacting atom, its ligands and their bonded neighbours, or of the atoms around a vacancy, with the vacuum along +z.", "each": [{"state": "the starting surface", "formula": "Co₂₄Cl₄₈", "bonded_neighbours_Å": {"Co15": "Cl63 2.32, Cl62 2.32, Cl44 2.35, Cl60 2.49, Cl45 2.49"}, "bonds_that_tie_it_to_the_surface_Å": {"Co15": [2.32, 2.32, 2.35, 2.49, 2.49]}, "bader_charges_e": {"Co15": 1.21}, "moments_muB": {"cell": 72.0, "Co15": 2.64, "sizes on the other Co": "2.62 to 2.64"}, "gap_eV": {"r²SCAN+rVV10": 1.56, "HSE06-D3(BJ)": 3.9}, "band_edges_from_the_vacuum_eV": {"r²SCAN+rVV10": {"highest_filled": -6.66, "lowest_empty": -5.1}, "HSE06-D3(BJ)": {"highest_filled": -7.62, "lowest_empty": -3.72}}, "dipole_e_Å": 0.01, "positions_Å": "Co15 14.56 9.95 13.64; Cl44 14.70 9.74 11.30; Cl45 14.06 7.51 13.74; Cl60 17.00 9.46 13.74; Cl62 15.25 12.11 14.14; Cl63 12.31 10.15 14.15"}, {"state": "the surface with 1 THF on its Co atom", "formula": "Co₂₄C₄H₈OCl₄₈", "other_starts_relaxed_by_dft_lie_higher_by_eV": [0.02, 0.02, 0.05], "bonded_neighbours_Å": {"Co15": "O73 2.03, Cl62 2.40, Cl63 2.40, Cl44 2.49, Cl45 2.50, Cl60 2.50"}, "bonds_that_tie_it_to_the_surface_Å": {"Co15": [2.4, 2.4, 2.49, 2.5, 2.5]}, "ligands'_bonds_to_metal_atoms_Å": ["THF: O73–Co15 2.03"], "rise_from_its_starting_place_Å": 0.3, "bader_charges_e": {"Co15": 1.27, "O73": -1.1, "sum over the ligands": 0.08}, "moments_muB": {"cell": 72.0, "Co15": 2.63, "sizes on the other Co": "2.62 to 2.64"}, "gap_eV": {"r²SCAN+rVV10": 1.39, "HSE06-D3(BJ)": 3.89}, "band_edges_from_the_vacuum_eV": {"r²SCAN+rVV10": {"highest_filled": -5.47, "lowest_empty": -4.08}, "HSE06-D3(BJ)": {"highest_filled": -6.62, "lowest_empty": -2.73}}, "dipole_e_Å": 0.85, "positions_Å": "Co15 14.64 9.82 13.93; Cl44 14.71 9.73 11.45; Cl45 14.01 7.41 13.76; Cl60 17.11 9.46 13.75; Cl62 15.26 12.14 14.05; Cl63 12.26 10.15 14.05; O73 14.77 9.61 15.94; C74 15.58 8.62 16.64; C75 15.01 8.59 18.04; C76 14.63 10.05 18.25; C77 14.05 10.43 16.90; H78 16.62 8.96 16.63; H79 15.51 7.68 16.09; H80 14.12 7.95 18.07; H81 15.73 8.22 18.77; H82 15.52 10.65 18.47; H83 13.91 10.20 19.06; H84 12.99 10.18 16.82; H85 14.20 11.47 16.62"}, {"state": "THF", "formula": "C₄H₈O", "bader_charges_e": {"O1": -1.09}}, {"state": "the surface without its Co atom and 2 Cl", "formula": "Co₂₃Cl₄₆", "other_starts_relaxed_by_dft_lie_higher_by_eV": [0.93], "bonded_neighbours_Å": {"Cl43": "Co7 2.34, Co23 2.34", "Cl59": "Co10 2.22, Co23 2.44", "Cl60": "Co16 2.22, Co7 2.44", "Co23": "Cl43 2.34, Cl53 2.43, Cl59 2.44, Cl56 2.50, Cl50 2.50, Cl48 2.52", "Co7": "Cl43 2.34, Cl53 2.43, Cl60 2.44, Cl45 2.50, Cl32 2.51, Cl30 2.52", "Co10": "Cl59 2.22, Cl58 2.27, Cl57 2.29, Cl56 2.29", "Co16": "Cl60 2.22, Cl61 2.27, Cl47 2.29, Cl45 2.29"}, "moments_muB": {"cell": 69.0, "sizes on the other Co": "2.60 to 2.64"}, "gap_eV": {"r²SCAN+rVV10": 1.39, "HSE06-D3(BJ)": 3.7}, "dipole_e_Å": 0.09, "positions_Å": "Co7 14.15 7.48 11.44; Co10 18.08 11.65 13.58; Co16 11.62 7.37 13.58; Co23 16.99 9.37 11.44; Cl43 14.69 9.75 11.33; Cl59 17.01 9.72 13.85; Cl60 13.81 7.60 13.85"}, {"state": "CoCl₂(THF)", "formula": "CoC₄H₈OCl₂", "other_starts_relaxed_by_dft_lie_higher_by_eV": [0.03, 0.04], "bonded_neighbours_Å": {"Co1": "O4 1.98, Cl2 2.12, Cl3 2.13"}, "bader_charges_e": {"Co1": 1.16, "Cl2": -0.62, "Cl3": -0.63, "O4": -1.1}, "moments_muB": {"molecule": 3.0, "Co1": 2.6, "Cl2": 0.17, "Cl3": 0.15}, "homo_lumo_gap_eV": {"r²SCAN+rVV10": 1.79, "HSE06-D3(BJ)": 4.22}, "positions_Å": "Co1 6.73 7.85 8.63; Cl2 6.16 8.25 10.63; Cl3 6.22 7.23 6.65; O4 8.68 8.12 8.47; C5 9.56 7.33 7.60; C6 10.93 7.47 8.22; C7 10.87 8.86 8.85; C8 9.47 8.89 9.43; H9 9.17 6.31 7.58; H10 9.49 7.76 6.60; H11 11.09 6.71 8.99; H12 11.73 7.37 7.48; H13 10.98 9.64 8.09; H14 11.63 9.02 9.62; H15 9.02 9.87 9.50; H16 9.40 8.38 10.39"}, {"state": "CoCl₂", "formula": "CoCl₂", "bonded_neighbours_Å": {"Co1": "Cl2 2.06, Cl3 2.06"}, "bader_charges_e": {"Co1": 1.06, "Cl3": -0.53}, "moments_muB": {"molecule": 3.0, "Co1": 2.58, "Cl2": 0.21, "Cl3": 0.21}}]}, "run_times": ["r²SCAN+rVV10 relaxation in our DFT code, with the learned potential PET-MAD choosing the steps, 9 runs (69 to 85 atoms): 333 to 2,266 s each on 16 vCPUs (AMD EPYC, Intel Xeon).", "r²SCAN+rVV10 single point in our DFT code, with a search for lower electronic states, 9 runs (69 to 85 atoms): 234 to 2,960 s each on 16 vCPUs (AMD EPYC, Intel Xeon, Intel Xeon 6975P-C).", "search for low forms with the learned potential PET-MAD and D3(BJ), 5 runs (69 to 85 atoms): 965 to 1,533 s each on 16 vCPUs (AMD EPYC).", "search for low forms with the learned potential PET-MAD and D3(BJ) (72 atoms): 906 s on 32 vCPUs (Intel Xeon).", "rev-vdW-DF2 single point in our DFT code, with a search for lower electronic states, 4 runs (69 to 85 atoms): 100 to 218 s each on 16 vCPUs (AMD EPYC, Intel Xeon).", "RPBE single point in our DFT code, with a search for lower electronic states, 4 runs (69 to 85 atoms): 73 to 634 s each on 16 vCPUs (AMD EPYC, Intel Xeon).", "HSE06-D3(BJ) single point in our DFT code, with a search for lower electronic states, 3 runs (69 to 85 atoms): 38 to 77 s each on one H100.", "ωB97M-V single point in our DFT code, with a search for lower electronic states, 3 runs (69 to 72 atoms): 124 to 126 s each on one H200.", "anneals by molecular dynamics, and relaxations with a learned potential, and not DFT, 3 runs (69 to 85 atoms): 47 to 108 s each on one shared H100.", "ωB97M-V single point in our DFT code, with a search for lower electronic states (85 atoms): 211 s on one H100.", "search for a molecule's low forms with the learned potential OrbMol-v2, 3 runs (3 to 16 atoms): 11 to 67 s each on 8 vCPUs (AMD EPYC, Intel Xeon).", "r²SCAN+rVV10 relaxation of a molecule in our DFT code, with the learned potential OrbMol-v2 choosing the steps, 5 runs (3 to 16 atoms): 16 to 746 s each on 16 vCPUs (AMD EPYC, Intel Xeon).", "r²SCAN+rVV10 single point of a molecule in our DFT code, with a search for lower electronic states, 2 runs (3 to 13 atoms): 41 to 79 s each on 8 vCPUs (AMD EPYC).", "rev-vdW-DF2 single point of a molecule in our DFT code, with a search for lower electronic states, 2 runs (3 to 13 atoms): 26 to 40 s each on 8 vCPUs (AMD EPYC).", "RPBE single point of a molecule in our DFT code, with a search for lower electronic states, 2 runs (3 to 13 atoms): 13 to 25 s each on 8 vCPUs (AMD EPYC).", "HSE06-D3(BJ) single point of a molecule in our DFT code, with a search for lower electronic states (13 atoms): 38 s on 8 vCPUs (AMD EPYC).", "a run of our DFT code that needed more memory (13 atoms): 41 s on 8 vCPUs (AMD EPYC).", "ωB97M-V single point of a molecule in our DFT code, with a search for lower electronic states, 2 runs (3 to 13 atoms): 18 to 27 s each on one H200.", "r²SCAN+rVV10 single point of a molecule in our DFT code, with a search for lower electronic states, 3 runs (16 atoms): 196 to 227 s each on 16 vCPUs (Intel Xeon, Intel Xeon 6975P-C).", "rev-vdW-DF2 single point of a molecule in our DFT code, with a search for lower electronic states (16 atoms): 183 s on 16 vCPUs (Intel Xeon).", "RPBE single point of a molecule in our DFT code, with a search for lower electronic states (16 atoms): 77 s on 16 vCPUs (Intel Xeon 6975P-C).", "HSE06-D3(BJ) single point of a molecule in our DFT code, with a search for lower electronic states (16 atoms): 293 s on 16 vCPUs (Intel Xeon Platinum 8488C).", "ωB97M-V single point of a molecule in our DFT code, with a search for lower electronic states (16 atoms): 797 s on 16 vCPUs (AMD EPYC).", "HSE06-D3(BJ) single point of a molecule in our DFT code, with a search for lower electronic states (3 atoms): 17 s on one H200.", "HSE06-D3(BJ) single point in our DFT code, with a search for lower electronic states (69 atoms): 52 s on one H200.", "r²SCAN+rVV10 single point of the bulk crystal in our DFT code, with a search for lower electronic states (3 atoms): 8 s on 16 vCPUs (AMD EPYC).", "rev-vdW-DF2 single point of the bulk crystal in our DFT code, with a search for lower electronic states (3 atoms): 6 s on 16 vCPUs (AMD EPYC).", "RPBE single point of the bulk crystal in our DFT code, with a search for lower electronic states (3 atoms): 6 s on 16 vCPUs (AMD EPYC).", "HSE06-D3(BJ) single point of the bulk crystal in our DFT code, with a search for lower electronic states (3 atoms): 100 s on 16 vCPUs (AMD EPYC).", "ωB97M-V single point of the bulk crystal in our DFT code, with a search for lower electronic states (3 atoms): 30 s on one H200."]}